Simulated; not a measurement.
{"material": "amorphous Si₆₅N₃₀O₅ at 2.504 g/cm³", "nominal_atomic_percent": {"N": 30.0, "O": 5.0, "Si": 65.0}, "how_its_cells_were_made": "Learned potentials (NEPs) cooled 6 melts of about 100 atoms (starting temperature 3100 to 3600 K) at 5.5 to 23 K/ps, at the stated density. Of several coolings of each, the amorphous one of lowest energy was annealed by the learned potential PET-MAD. The amorphous ones were 6 from NEP89. VASP, in r²SCAN+rVV10 without spin, then relaxed each glass's atoms at 0 K. Springs hindered gas molecules from forming while it was hot. The density is an input. So fast a quench leaves far more dangling bonds than a real film has, and the composition may really crystallise or unmix.", "cell": "Number 4 of 6. One cell's values scatter about the glass's.", "atoms_in_the_cell": {"N": 30, "O": 5, "Si": 65}, "structure": {"method": "A learned potential's quench, last relaxed in r²SCAN+rVV10 by our DFT code.", "cubic_cell_side_angstrom": 11.554, "positions_angstrom": {"N": [[11.11, 9.68, 7.28], [6.48, 4.66, 7.74], [9.52, 7.47, 8.49], [5.21, 9.53, 10.04], [6.74, 0.43, 8.96], [2.27, 9.47, 6.92], [5.14, 9.37, 7.14], [6.72, 0.09, 6.23], [10.79, 9.56, 9.75], [3.69, 7.54, 8.55], [0.64, 0.26, 8.84], [5.14, 2.2, 7.49], [0.86, 7.47, 8.5], [7.84, 9.64, 7.68], [8.04, 2.37, 7.46], [3.71, 11.3, 8.49], [0.82, 9.03, 4.7], [3.75, 0.17, 6.04], [3.74, 4.86, 7.38], [2.31, 2.1, 7.73], [10.71, 3.9, 5.41], [9.46, 4.69, 7.76], [8.08, 9.57, 10.14], [9.44, 0.18, 8.62], [10.94, 2.35, 7.68], [0.66, 0.27, 5.97], [6.58, 7.44, 8.76], [2.28, 6.89, 6.17], [0.81, 4.85, 7.4], [9.21, 2.59, 10.05]], "O": [[3.58, 9.19, 1.38], [5.68, 9.11, 2.94], [3.68, 10.78, 3.47], [7.02, 9.11, 5.17], [3.38, 8.25, 3.94]], "Si": [[6.65, 1.31, 7.47], [0.64, 8.11, 1.12], [7.06, 9.7, 3.62], [10.9, 4.35, 0.6], [3.13, 2.34, 1.37], [4.08, 9.3, 2.92], [5.36, 3.21, 2.28], [10.88, 10.8, 8.6], [9.57, 0.16, 0.78], [10.93, 3.96, 7.08], [4.16, 0.5, 4.4], [10.8, 5.38, 4.47], [7.18, 11.48, 0.89], [11.29, 11.31, 2.43], [2.47, 2.56, 9.49], [7.72, 2.96, 10.94], [10.45, 2.14, 11.21], [8.01, 2.26, 3.92], [5.13, 4.04, 4.53], [2.36, 4.79, 10.11], [8.05, 8.32, 8.73], [3.94, 5.82, 8.84], [6.98, 5.14, 11.18], [9.41, 1.91, 8.44], [7.44, 4.45, 4.78], [9.82, 5.83, 9.04], [0.45, 1.03, 4.33], [0.77, 1.28, 7.45], [9.22, 5.78, 11.29], [5.09, 3.88, 6.94], [8.76, 6.04, 3.67], [6.66, 9.94, 6.52], [5.16, 8.48, 8.64], [2.39, 9.71, 0.32], [1.52, 0.27, 0.9], [2.29, 7.88, 7.57], [10.99, 8.41, 8.46], [5.3, 5.36, 1.33], [0.8, 10.04, 6.15], [2.76, 4.28, 4.37], [1.25, 5.83, 3.48], [2.01, 7.69, 4.64], [2.53, 2.06, 3.7], [9.05, 8.32, 2.94], [3.73, 10.34, 7.05], [7.97, 4.08, 7.07], [0.61, 5.78, 8.89], [3.88, 10.7, 10.12], [6.41, 1.14, 10.54], [0.82, 1.17, 10.36], [3.13, 4.67, 0.71], [9.79, 4.23, 2.55], [11.39, 9.07, 3.22], [1.16, 5.8, 1.21], [9.66, 9.7, 11.04], [6.5, 9.19, 11.28], [6.59, 0.45, 4.49], [3.74, 1.18, 7.47], [6.22, 5.74, 9.09], [4.1, 1.4, 10.91], [10.3, 2.66, 4.27], [2.28, 5.14, 6.46], [9.83, 7.84, 0.77], [7.38, 2.17, 1.68], [8.0, 10.85, 8.88]]}}, "density": {"method": "It's an input.", "g_per_cm3": 2.5}, "pressure": {"method": "The static pressure at that density, in r²SCAN+rVV10 by our DFT code.", "known_error": "It was within 1.5 GPa of VASP's in 19 films. It depends on the quench, and isn't a prediction of a deposited film's stress.", "gpa": -0.5}, "thermal_conductivity": {"method": "Calculated by the harmonic theory of Allen and Feldman, in r²SCAN+rVV10 without spin, by our plane-wave PAW DFT code. That relaxed the cell's atoms again at its volume, to 0.003 eV/Å, and found its force constants by perturbation theory, at 500 eV and the k-point (¼, ¼, ¼). They were interpolated to 4×4×4 wavevectors. The long-ranged forces of the Born charges are left out in this cell, where the filled and empty levels at that k-point, which may be a defect's, lie within 0.5 eV, and the levels there are smeared by 0.05 eV. A mode's diffusivity sums its couplings to the others by the heat flux, and we gave that sum's delta function a Gaussian's standard deviation of 1.4 meV, which is four spacings of the lower half of the modes. The modes have Bose–Einstein statistics, and the structure is frozen at every temperature. Anharmonicity, the long free paths of sound waves, any electrons' heat and a film's interfaces are left out.", "known_error": "It failed its check, and can read far too low. For 17 films of silicon nitride, silicon and carbon at room temperature, it gave a median 0.7 of the measured value, and 0.4 to 1.0 for eight in ten. It told them apart no better than one constant does. Hydrogenated silicon came out at a third of the measured value, and a bulk diamond-like carbon at under a tenth. Three carbon films read 0.8 to 1.5 at room temperature, and 0.4 to 0.9 at 100 K.", "cautions": ["Some of these results are doubtful; see the notes after them."], "at_300_k_w_per_m_k": 0.845, "along_x_y_and_z_at_300_k_w_per_m_k": [1.02, 0.87, 0.647], "by_temperature_w_per_m_k": {"100 K": 0.406, "150 K": 0.591, "200 K": 0.712, "250 K": 0.791, "300 K": 0.845, "400 K": 0.91, "500 K": 0.946, "600 K": 0.967}, "notes_on_the_results": {"cautions": ["In this cell, halving or doubling the Gaussian changes the value at 100 K by 14%."]}}, "run_times": ["r²SCAN+rVV10 relaxation, perturbation theory and Allen–Feldman sums in our DFT code (100 atoms): 569 s on 16 vCPUs (AMD EPYC)."]}